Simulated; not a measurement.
{"formula": "CoZrF6", "space_group": "R-3", "property": "surface energy and band edges", "of": {"face": "(1 1 -2 0)", "termination": "half a plane of F, with half a plane of F at 0.50 Å and F at 1.11 Å beneath it as cut"}, "method": {"name": "r²SCAN+U (U = 2.3 eV on Co) on a slab", "program": "dft"}, "notes": ["The cut isn't flat, but goes round some atoms.", "The cut breaks 9.1 Co–F (2.03 Å) bonds per nm², for the two new faces together.", "In the slab, the orbitals that have a U started from the crystal's own filling. The free atoms were slightly shaken. The outer ions' other fillings weren't searched, and one may lie lower.", "The slab is bare and stoichiometric. A learned potential (PET-OMat) chose its cut and starting positions, from which r²SCAN+U relaxed it.", "The remaining notes are on the crystal's structure and ground state.", "In our tests on five chlorides and bromides, the gap in r²SCAN with a U was up to 1.5 eV too narrow. We have tested no fluoride, whose gap may be several eV too narrow.", "r²SCAN+U can choose the wrong magnetic order, or give one to a crystal that really has none."], "caution": "Some of these results are doubtful; see the notes after them.", "values": {"surface_energy_J_per_m2": null, "ionisation_energy_eV": null, "electron_affinity_eV": null}, "structure": {"cell": {"a": 5.481, "c": 13.91}, "sites": [["Co", "3a", 0, 0, 0], ["Zr", "3b", 0, 0, 0.5], ["F", "18f", -0.0029, 0.4075, 0.7498]], "relaxed_in": "r²SCAN+U (U = 2.3 eV on Co)", "starting_structure": "a measured one from the Crystallography Open Database", "slab": {"atoms": 64, "thickness_A": 11.0, "surface_cell": {"a": 9.49, "b": 9.8, "gamma": 108.8}}}, "ground_state": {"method": "r²SCAN+U", "program": "dft", "energy_above_hull_meV_per_atom": 21, "magnetic_order": "antiferromagnetic"}, "notes_on_the_results": {"notes": ["The slab, or the cell that it's set against, may not have kept the crystal's state of spins and orbitals. So its figures are unreliable, and none is given as a value."], "on_the_method": {"known_error": "None applies, since it gives no value."}}, "run_times": {"this_property": ["The learned potential PET-OMat, first guess at the structure, which DFT may not use (16 atoms): 10 s on 4 vCPUs (AMD EPYC).", "The learned potential PET-OMat, screening and relaxations of candidate slabs, 4 runs: from 77 s (at most 96 atoms, 1 face) to 12 min (at most 96 atoms, 12 faces) on 16 vCPUs, summing to 21 min.", "r²SCAN+U relaxation in a fixed cell, 8 runs (spin-polarised): from 24 s (16 atoms, 56 k-points, 5 steps) to 7.3 min (64 atoms, 4 k-points, cell with vacuum, 12 steps) on 16 vCPUs (AMD EPYC), summing to 22 min.", "r²SCAN+U single point, 10 runs (spin-polarised): from 8 s (16 atoms, 56 k-points) to 3.1 min (96 atoms, 9 k-points, cell with vacuum) on 16 vCPUs (AMD EPYC), summing to 10 min.", "r²SCAN+U single point with band energies, 2 runs (spin-polarised, cell with vacuum): 4.2 min (80 atoms, 8 k-points, bands at 22 k-points) and 6.5 min (96 atoms, 9 k-points, bands at 14 k-points) on 16 vCPUs (AMD EPYC).", "r²SCAN+U single point with band energies, 2 runs (16 atoms, bands at 1 k-point, spin-polarised): 17 s (24 k-points) and 19 s (32 k-points) on 4 vCPUs (AMD EPYC).", "HSE06 single point with band energies (16 atoms, 24 k-points, bands at 1 k-point, spin-polarised): 42 s on 16 vCPUs (AMD EPYC).", "HSE06 single point (48 atoms, 6 k-points, spin-polarised, cell with vacuum): 1.9 h on 16 vCPUs (AMD EPYC).", "HSE06 single point (64 atoms, 4 k-points, spin-polarised, cell with vacuum): 2.5 h on 32 vCPUs (AMD EPYC).", "Together these used 126 vCPU-hours.", "These runs were for 3 cuts of its faces together."]}}